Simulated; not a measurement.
{"formula": "Ti2MnFePt2Ga2", "space_group": "P-4m2", "property": "orbital make-up of the electronic states", "method": {"name": "r²SCAN, with Löwdin's projections of the states", "program": "our DFT code", "known_error": "In our tests on 61 crystals, our DFT code and VASP agreed within 0.05 eV on a centre and 1 point on a share nine times in ten, but another choice of orbitals often changes a share by 10 to 60% of itself, and typically moves a centre by 0.1 eV, or by 0.3 for an early metal's d and 0.7 for a metal's p."}, "notes": ["Our DFT code projects the states on free atoms' orbitals, made orthogonal by Löwdin's method, and our own script averages over energy, so counts and shares are approximate.", "A shell's centre is the mean energy of the middle 80% of its filled states, over all its element's atoms, and its marks are the means around their 10% and 90% points. Its count includes its share of the bonds, so a formally empty shell has one too.", "Energies are from the Fermi level, and states are counted down to −12 eV, or −17 for Ti 3d, Ga 4s and Ga 4p. A shell may have gaps between its marks, so its centre is a mean and needn't be a level. Weight in a distant band can pull a mark far out, and the centre too.", "Densities of states are of both spins, and are converged to about 5%, except beside narrow peaks and in dips. Those at the Fermi level are averaged over about 0.1 eV, so beside a steep edge they take in its tail.", "The rest of the states lies in shells that aren't named, such as most elements' outer s, or in no orbital, as between the atoms. Most metals' empty p shells aren't projected on, so their neighbours' counts and shares take in part of that weight.", "These states are calculated without spin–orbit coupling, which would split Pt 5d.", "The remaining notes are on the crystal's structure and ground state.", "r²SCAN puts the magnetic metals Cr, Fe and Co too low in energy beside many of their compounds, so one that has been made can seem unstable, most of all where that element is among its competing phases.", "r²SCAN can give a metal moments that are too large, or that the real one lacks, and can choose the wrong order."], "values": {"filled_shells": {"Ti 3d": {"electrons_per_atom": 2.9, "centre_eV": -2.54, "lower_mark_eV": -5.8, "upper_mark_eV": -0.5}, "Mn 3d": {"electrons_per_atom": 5.7, "centre_eV": -3.04, "lower_mark_eV": -4.9, "upper_mark_eV": -0.9}, "Fe 3d": {"electrons_per_atom": 6.9, "centre_eV": -2.03, "lower_mark_eV": -4.1, "upper_mark_eV": -0.6}, "Pt 5d": {"electrons_per_atom": 8.9, "centre_eV": -4.62, "lower_mark_eV": -6.0, "upper_mark_eV": -2.7}, "Ga 4s": {"electrons_per_atom": 1.2, "centre_eV": -7.86, "lower_mark_eV": -9.7, "upper_mark_eV": -2.8}, "Ga 4p": {"electrons_per_atom": 2.8, "centre_eV": -3.97, "lower_mark_eV": -6.7, "upper_mark_eV": -1.1}}, "states_at_the_fermi_level_per_eV_per_atom": 0.6, "mean_states_per_eV_per_atom_in_ranges_from_the_fermi_level": {"−1.5 to 0 eV": 0.65, "−0.3 to 0 eV": 0.42, "0 to 0.3 eV": 0.77, "0 to 1.5 eV": 0.85}, "shares_at_the_fermi_level_percent": {"Ti 3d": 37, "Mn 3d": 26, "Pt 5d": 11, "Fe 3d": 9, "Ga 4p": 6, "Ga 4s": 1, "the rest": 9}, "states_at_the_fermi_level_per_eV_per_atom_of_its_element": {"Ti 3d": 0.91, "Mn 3d": 1.25, "Fe 3d": 0.43, "Pt 5d": 0.28, "Ga 4s": 0.032, "Ga 4p": 0.14}}, "structure": {"cell": {"a": 4.268, "c": 6.345}, "sites": [["Ti", "2g", 0, 0.5, 0.2612], ["Mn", "1a", 0, 0, 0], ["Fe", "1c", 0.5, 0.5, 0.5], ["Pt", "1b", 0.5, 0.5, 0], ["Pt", "1d", 0, 0, 0.5], ["Ga", "2g", 0, 0.5, 0.7441]], "relaxed_in": "r²SCAN", "starting_structure": "a calculated one from the Open Quantum Materials Database"}, "ground_state": {"method": "r²SCAN", "program": "our DFT code", "energy_above_hull_meV_per_atom": 88, "magnetic_order": "ferrimagnetic"}, "notes_on_the_results": {"notes": ["Within 1.5 eV of the Fermi level the density of states, per eV and atom and averaged over about 0.1 eV, is highest (1.39) at +1.20 eV. Within 1.5 eV of the Fermi level it is lowest (0.32) at −0.30 eV."]}, "run_times": {"this_property": ["Our DFT code, r²SCAN single point with density of states (8 atoms, 384 k-points, 2,475-point k-mesh for the density of states, spin-polarised): 56 s on 16 vCPUs (AMD EPYC)."]}}